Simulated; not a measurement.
{"formula": "Ca2PtSi3", "space_group": "P6/mmm", "property": "electric field gradients and quadrupole couplings", "method": {"name": "r²SCAN", "program": "our DFT code", "known_error": "These runs use's own PAW data, which differ from the ground state's."}, "notes": ["The gradients are for atoms at rest. Vzz is the tensor's principal value of largest size. A coupling is the size of eQVzz/h, for the isotope's tabulated quadrupole moment Q (Stone, IAEA, INDC(NDS)-0833, 2021). A site's number counts its element's sites in the structure's order.", "Spin–orbit coupling is left out, which can move the gradients at and beside Pt. In our tests it moved some heavy elements' by next to nothing, and Bi's in Bi₂Se₃ by over half.", "We haven't compared a gradient at Pt with measurement, so the known error doesn't cover it."], "caution": "Some of these results are doubtful; see the notes after them.", "structure": {"cell": {"a": 8.18, "c": 4.263}, "sites": [["Ca", "1a", 0, 0, 0], ["Ca", "3f", 0.5, 0, 0], ["Pt", "2d", "1/3", "2/3", 0.5], ["Si", "6m", 0.1662, 0.3324, 0.5]], "relaxed_in": "r²SCAN", "starting_structure": "a guess, made by putting other elements into another crystal's structure, and relaxing or resizing it with learned potentials"}, "values": {"sites": {"Ca1": {"Vzz_1e21_V_per_m2": 0.15, "asymmetry": 0.0, "isotope": "43Ca", "quadrupole_coupling_size_MHz": 0.146, "highest_NQR_line_MHz": 0.031}, "Ca2": {"Vzz_1e21_V_per_m2": 1.88, "asymmetry": 0.13, "isotope": "43Ca", "quadrupole_coupling_size_MHz": 1.85, "highest_NQR_line_MHz": 0.396}, "Pt": {"Vzz_1e21_V_per_m2": 49.5, "asymmetry": 0.0, "Vzz_axis": "along c"}, "Si": {"Vzz_1e21_V_per_m2": -2.51, "asymmetry": 0.44}}}, "ground_state": {"method": "r²SCAN", "program": "our DFT code", "energy_above_hull_meV_per_atom": 0, "magnetic_order": "none"}, "notes_on_the_results": {"notes": ["By Löwdin's projections in our DFT code, Pt's d orbitals hold 9.09 electrons, and dxy + dx²−y² − (dxz + dyz)/2 − dz² is −0.14, with z along the axis of Vzz. These counts move charge from anions to cations, so they compare only between sites with like neighbours, and to about 0.03 electron. A positive imbalance makes Vzz more positive, but uneven p orbitals, which aren't counted, often outweigh it.", "The gradient at Pt is what is left of large parts that cancel.", "At Ca1, Ca2 and Si, a coarser mesh of k-points may change the gradient by up to a quarter, or by 0.04 × 10²¹ V/m² where it is small.", "The remaining notes are on the crystal's structure and ground state.", "An estimate puts this formula's other structure higher. It rests on a stored DFT result in VASP's r²SCAN, shifted by a fit to the scale of our DFT code's r²SCAN. Only the shift depends on a structure that a learned potential relaxed."]}, "run_times": {"this_property": ["Our DFT code, r²SCAN single point with electric field gradients (12 atoms, 960 k-points): 49 s on 4 vCPUs (Intel Xeon).", "Our DFT code, r²SCAN single point with electric field gradients on a coarser k-mesh as a check (12 atoms, 432 k-points): 13 s on 4 vCPUs (Intel Xeon).", "Our DFT code, r²SCAN single point (12 atoms, 432 k-points): 22 s on 4 vCPUs (AMD EPYC).", "Together these used 5.6 vCPU-minutes."]}}